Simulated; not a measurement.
{"formula": "LiMnP3O9", "space_group": "P2_12_12_1", "property": "magnetic ground state among collinear orders", "method": {"name": "r²SCAN+U (U = 1.7 eV on Mn)", "program": "dft", "known_error": "On oxides and halides with a U in our tests, it told rightly whether a magnet has a net moment or is an antiferromagnet in 158 of 184, missed measured ordered moments by 0.3 μB on average, and gave an order to 10 of 11 that really have none. Its competing phases and elements may have used any of our builds. Put on one zero, their energies agreed within 0.13 meV per atom in nine of ten, but about one magnetic run in fifty ended in another state."}, "notes": ["The moments are spins alone, and a site's is that within a sphere whose radius is about 0.4 of its atom's shortest bond.", "In our tests on oxides of divalent Mn or Ni, the gap in r²SCAN with a U was mostly too narrow, by up to 1.8 eV."], "caution": "Some of these results are doubtful; see the notes after them.", "structure": {"cell": {"a": 8.455, "b": 8.672, "c": 8.765}, "sites": [["Li", "4a", 0.1527, 0.1359, 0.3847], ["Mn", "4a", 0.1275, 0.8565, 0.1626], ["P", "4a", 0.0274, 0.3224, 0.6815], ["P", "4a", 0.1906, 0.4767, 0.1889], ["P", "4a", 0.1996, 0.8073, 0.5632], ["O", "4a", 0.0392, 0.773, 0.6557], ["O", "4a", 0.091, 0.6073, 0.1342], ["O", "4a", 0.105, 0.8775, 0.9166], ["O", "4a", 0.1284, 0.3812, 0.3179], ["O", "4a", 0.1284, 0.1958, 0.6193], ["O", "4a", 0.1374, 0.4633, 0.734], ["O", "4a", 0.1571, 0.8624, 0.4082], ["O", "4a", 0.1919, 0.0968, 0.1585], ["O", "4a", 0.2306, 0.3641, 0.0483]], "relaxed_in": "r²SCAN+U (U = 1.7 eV on Mn)", "starting_structure": "a calculated one from the Materials Project"}, "values": {"magnetic_order": "antiferromagnetic", "kind_of_order_is_decided_in_this_method": false, "net_moment_μB_per_formula_unit": 0.0, "site_moments_μB": {"Mn": [4.28, -4.28]}, "list_of_orders": [{"order": "the ground state's order (spins opposed in all of the Mn–Mn pairs at 5.08 Å, none at 5.42 Å and all at 5.45 Å)", "energy_meV_per_magnetic_atom": -0.2}, {"order": "spins opposed in all of the Mn–Mn pairs at 5.08 Å, half at 5.42 Å and half at 5.45 Å", "energy_meV_per_magnetic_atom": -0.1}, {"order": "spins opposed in half of the Mn–Mn pairs at 5.08 Å, none at 5.42 Å and half at 5.45 Å", "energy_meV_per_magnetic_atom": -0.1}, {"order": "spins opposed in half of the Mn–Mn pairs at 5.08 Å, half at 5.42 Å and none at 5.45 Å", "energy_meV_per_magnetic_atom": -0.1}, {"order": "parallel spins", "energy_meV_per_magnetic_atom": 0}]}, "ground_state": {"method": "r²SCAN+U", "program": "dft", "energy_above_hull_meV_per_atom": 0}, "notes_on_the_results": {"notes": ["By their coarse meshes of k-points, the list's energies can be several meV off.", "The lowest orders that were compared lie within 1 meV per magnetic atom of each other, so in this method the crystal would order only below about 10 K, if at all, unless other pairs of spins couple more strongly.", "Learned potentials relaxed some other structures of this formula and put them higher, and DFT didn't calculate them, so one may still be lower.", "The magnetic order is undecided, since the lowest states are too close to rank with confidence. One of them has a net moment of 5.0 μB per formula unit, and the values are for another. Spins are opposed in all of the Mn–Mn pairs at 5.08 Å and in none at 5.42 Å. The spins form alternating (100) layers, 2.2 Å apart.", "This is the lowest state found from 11 collinear starts. The list's distances and energies, per Mn, are from rougher runs with fewer k-points, on the structure relaxed from parallel spins. With the full k-points, and relaxed only where that promised a gain, this state lies 0.2 meV per Mn below parallel spins. Relaxing this order promised next to no gain, so its structure is the one to which the parallel start relaxed. The gap depends on the order: in r²SCAN+U and on the same k-points, another state, with a net moment of 5.0 μB per formula unit, has a gap that is 0.17 eV narrower. The list leaves out further states, from −0.1 up."]}}